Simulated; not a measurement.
{"formula": "Ca4Mn4O11", "space_group": "P2_1", "property": "effective masses", "method": {"name": "r²SCAN+U without spin–orbit coupling or phonons, as the bare bands' conductivity masses, averaged over each edge's carriers at 300 K", "program": "The DFT code and BoltzTraP2 26.3.1"}, "notes": ["A carrier's mass is the harmonic mean over directions.", "The distance to the next band is the least at one k-point, among the states within 0.1 eV of the edge.", "The moments are held in their order, which a real crystal may have lost at 300 K. Another order, even of nearly the same energy, can halve or double a heavy mass.", "Values are capped at 50 mₑ. A heavier mass is only rough, and the interpolation's noise can make it far too light.", "These masses can depend strongly on the U, and with the same U two codes differed by a quarter in one of our tests. Real carriers in such a crystal may hop as small polarons, which are left out.", "Coordinates of k are in the reciprocal axes of the conventional cell.", "The remaining notes are on the crystal's structure and ground state.", "In our tests on oxides, the gap in r²SCAN with a U missed measured ones by 0.5 eV on average, and was about as often too wide as too narrow.", "r²SCAN+U can choose the wrong magnetic order, or give one to a crystal that really has none."], "caution": "Some of these results are doubtful; see the notes after them.", "values": {"electron_mass_mₑ": 1.2, "electron_masses_by_direction_mₑ": {"along a": 0.62, "along c": 2.1, "along b": 2.3}, "electron_density_of_states_mass_mₑ": 1.4, "effective_density_of_conduction_states_at_300_K_per_cm3": 4.1e+19, "conduction_bottom_at": "Γ", "distance_to_the_next_conduction_band_of_its_spin_eV": 0.06, "hole_mass_mₑ": 16, "hole_masses_by_direction_mₑ": {"along c": 8.6, "along b": 15, "along a": "over 50"}, "hole_density_of_states_mass_mₑ": 13, "effective_density_of_valence_states_at_300_K_per_cm3": 1.2e+21, "valence_top_at": "zone-boundary point k = (0, 0, 0.5)", "distance_to_the_next_valence_band_of_its_spin_eV": 0.01}, "structure": {"cell": {"a": 7.435, "b": 5.37, "c": 10.609, "beta": 90.21}, "sites": [["Ca", "2a", 0.0009, 0, 0.382], ["Ca", "2a", 0.0131, 0.4794, 0.115], ["Ca", "2a", 0.4886, 0.391, 0.1223], ["Ca", "2a", 0.4903, 0.9349, 0.3827], ["Mn", "2a", 0.2464, 0.9421, 0.1272], ["Mn", "2a", 0.2467, 0.4564, 0.3695], ["Mn", "2a", 0.2493, 0.4577, 0.8751], ["Mn", "2a", 0.2494, 0.9471, 0.6211], ["O", "2a", 0.0039, 0.938, 0.6654], ["O", "2a", 0.0048, 0.4226, 0.8338], ["O", "2a", 0.2112, 0.7449, 0.9867], ["O", "2a", 0.2144, 0.7333, 0.4702], ["O", "2a", 0.2179, 0.2235, 0.0136], ["O", "2a", 0.2187, 0.2476, 0.5235], ["O", "2a", 0.2832, 0.1606, 0.2687], ["O", "2a", 0.2832, 0.6497, 0.2244], ["O", "2a", 0.293, 0.6714, 0.7342], ["O", "2a", 0.4996, 0.9857, 0.6017], ["O", "2a", 0.5004, 0.4376, 0.9029]], "relaxed_in": "r²SCAN+U (U = 1.7 eV on Mn)", "starting_structure": "a calculated one from the Materials Project"}, "ground_state": {"method": "r²SCAN+U", "program": "dft", "energy_above_hull_meV_per_atom": 52, "magnetic_order": "antiferromagnetic"}, "notes_on_the_results": {"notes": ["Holes, whose edge lies at the zone-boundary point k = (0, 0, 0.5): 8.63 mₑ along c, 15.3 along b and 100 along a, with a harmonic mean of 15.7. Their density-of-states mass, with all bands and valleys, is 13.2 mₑ. At the edge's own wavevector, the next band of its spin lies 0.08 eV lower. Among the states within 0.1 eV of the edge, that vertical distance falls to about 0.01 eV.", "The gap of these bands, 1.37 eV, is well under HSE06's, 2.47, but HSE06 can overstate the gaps of such compounds, so either may be the nearer.", "The remaining notes are on the crystal's structure and ground state.", "In rougher runs, whose k-points may differ, another magnetic order lies only 1.0 meV per Mn below the one that is given, and has a gap in r²SCAN+U that is about 0.7 eV narrower."], "on_the_method": {"known_error": "We have no test on magnets or on bands as narrow as its holes', whose masses depend strongly on the functional and the U, and whose real carriers often hop as small polarons."}}, "run_times": {"this_property": ["r²SCAN+U single point with band energies, 5 runs (38 atoms, 96 k-points, spin-polarised): from 1.7 min (bands at 61 k-points) to 10 min (bands at 320 k-points) on 16 vCPUs, summing to 37 min.", "BoltzTraP2, band interpolation and Boltzmann transport (38 atoms, 12 bands, 588 irreducible k-points): 6 s on 4 vCPUs (Intel Xeon).", "Together these used 9.9 vCPU-hours."]}}